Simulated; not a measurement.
{"formula": "Ag5SbS4", "space_group": "Cmc2_1", "property": "relaxed structure and ground state", "method": {"name": "MS2", "program": "VASP 6.6.1", "in_general": "The crystal is relaxed with density functional theory in VASP, a plane-wave PAW code, using MS2, a meta-GGA functional, with spin. DFT starts from a learned potential's guess (PET-MAD or PET-OMat) where that lies near the starting structure, and from the starting structure too where the guess goes far. A few collinear magnetic orders are tried wherever a moment survives, and the relaxation keeps the starting symmetry unless such an order lowers it. All this is at 0 K, for perfectly ordered crystals, without zero-point energy, spin–orbit coupling, a Hubbard U or long-range dispersion forces. VASP gives the energies, forces and stresses, and our own optimiser moves the atoms and the cell, with the stress corrected for the finite cutoff. In our tests, runs on one structure settled in states up to 0.17 eV per atom apart, and volumes were up to 8% too small."}, "caution": "Some of these results are doubtful; see the notes after them.", "structure": {"cell": {"a": 7.749, "b": 12.389, "c": 8.453}, "sites": [["Ag", "4a", 0, 0.1638, 0], ["Ag", "8b", 0.1882, 0.0663, 0.2784], ["Ag", "8b", 0.1836, 0.3774, 0.1047], ["Sb", "4a", 0, 0.3309, 0.5251], ["S", "4a", 0, 0.0322, 0.5815], ["S", "4a", 0, 0.4859, 0.9089], ["S", "8b", 0.2332, 0.2676, 0.3519]], "relaxed_in": "MS2", "starting_structure": "a measured one from the Crystallography Open Database", "before_relaxation": {"space_group": "Cmc2_1", "cell": {"a": 7.833, "b": 12.458, "c": 8.527}, "sites": [["Ag", "4a", 0, 0.1451, 0], ["Ag", "8b", 0.1861, 0.0648, 0.3393], ["Ag", "8b", 0.1856, 0.3769, 0.1554], ["Sb", "4a", 0, 0.3309, 0.5687], ["S", "4a", 0, 0.0276, 0.6461], ["S", "4a", 0, 0.4858, 0.964], ["S", "8b", 0.2294, 0.267, 0.4008]]}}, "values": {"volume_Å3_per_atom": 20.29, "density_g_per_cm3": 6.46, "formation_energy_eV_per_atom": -0.052, "band_gap_eV": 0.76, "least_direct_gap_eV": 0.79, "magnetic_order": "none"}, "measured": ["Measured at an unlisted temperature: a = 7.833 Å, b = 12.458 Å and c = 8.527 Å (Leitl et al., Mineralogical Magazine, 2009; COD 9013429). The relaxed volume is 2.5% smaller. In the measured cell, the relaxed fractional coordinates put the farthest atom 0.47 Å from its measured place."], "notes_on_the_results": {"notes": ["Relaxed Ag₅SbS₄: space group Cmc2_1, 20 atoms in the primitive cell, 20.29 Å³ per atom, 6.46 g/cm³", "Neighbours: Ag1 has 3 S (1 at 2.52 and 2 at 2.56 Å) and 4 Ag (2 at 3.02 and 2 at 3.13 Å). Ag2 has 4 S at 2.53 to 2.98 Å and 4 Ag at 2.92 to 3.02 Å. Ag3 has 5 S (4 at 2.52 to 2.86 and 1 at 3.39 Å) and 4 Ag at 2.84 to 3.13 Å. Sb has 3 S (2 at 2.45 and 1 at 2.47 Å) [SbS₃ trigonal pyramid]. S1 has 7 Ag at 2.52 to 2.98 Å. S2 has 1 Sb at 2.47 Å and 6 Ag (2 at 2.56, 2 at 2.73 and 2 at 3.39 Å). S3 has 1 Sb at 2.45 Å and 4 Ag at 2.52 to 2.86 Å. The shortest Ag–Sb distance is 3.47 Å.", "DFT ends in this structure from a learned potential's guess, which lay near the starting structure.", "Formation energy: −0.052 eV per atom, from fcc Ag (space group Fm-3m), rhombohedral Sb (space group R-3m) and orthorhombic S₈ (space group Fddd).", "Magnetism: no moments survive from a start with parallel spins.", "Band gap (MS2): 0.76 eV, indirect, from a point near k = (0, 1, 0.44) to Γ. The least direct gap is 0.79 eV, at Γ. Here k is in the reciprocal axes of the conventional cell.", "With the PAW file Sb_sv_GW, MS2's forces can be rough on this run's grid, so the atoms' positions and the cell may be slightly off, and with them the gap and its edges' k-points."], "on_the_method": {"caveats": ["With the PAW file Sb_sv_GW, MS2's forces can be rough on this run's grid, so the atoms' positions and the cell may be slightly off, and with them the gap and its edges' k-points."]}}, "run_times": {"this_calculation": ["VASP, MS2 single point (20 atoms, 16 k-points, spin-polarised, light settings): 10 min on 4 vCPUs (AMD EPYC).", "VASP, MS2 single point, 2 runs (20 atoms): 5.4 min (48 k-points) and 7.8 min (64 k-points) on 16 vCPUs (AMD EPYC).", "The learned potential PET-OMat, finite-difference Hessian to precondition DFT's relaxation (20 atoms): 11 s on 4 vCPUs (Intel Xeon).", "VASP, MS2 relaxation (20 atoms, 36 k-points, 9 steps): 61 min on 16 vCPUs (Intel Xeon).", "VASP, MS2 single point with band energies (20 atoms, 48 k-points, bands at 99 k-points): 45 min on 16 vCPUs (AMD EPYC).", "Together these used 32 vCPU-hours."]}}